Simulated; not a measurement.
{"defect": "a vacancy of O", "passivant": "H", "place": "1.1 Å into the amorphous Al₂O₃ from interface 1, the Ga face, (0001), of Al₀.₂₅Ga₀.₇₅N under Al₂O₃", "stack": "Al₂O₃ on Al₀.₂₅Ga₀.₇₅N(0001)", "series": ["the passivants of one O vacancy (at O164, a vacancy of O) in a stack of Al₂O₃ on Al₀.₂₅Ga₀.₇₅N(0001), by the passivant", "H at the O vacancy of amorphous Al₂O₃ in a stack of Al₂O₃ on Al₀.₂₅Ga₀.₇₅N(0001), by its depth at interface 1, the Ga face, (0001), of Al₀.₂₅Ga₀.₇₅N under Al₂O₃"], "model": "The clean cell has 285 atoms and is 11.5 × 11.5 Å in the plane. It repeats 13 Å of Al₀.₂₅Ga₀.₇₅N and 11 Å of amorphous Al₂O₃, with no vacuum. The cell is a periodic stack of 13 Å of Al₀.₂₅Ga₀.₇₅N(0001), at GaN's r²SCAN lattice in the plane, and 11 Å of amorphous Al₂O₃, of about 3.2 g/cm³. The alloy's Al atoms lie at random, while its band edges are those of an ordered crystal. The channel's two faces have 12 N–Al, 10 Ga–O, 4 Al–O, 3 N–H and 1 Ga–H bonds. The film has just enough oxygen to close every shell. The learned potentials NEP89 and PET-MAD melted the film and cooled it over about 110 ps, with restraints that kept the faces' chosen bonds, the layers and a small dipole, and hindered its crystallising. It was chosen from several such quenches for a clean gap and a weak field in the channel, in r²SCAN, as Al₂O₃ on GaN(0001), whose elements were then changed. r²SCAN made and undid 24 defects in it, to let it settle, and relaxed its atoms and its period. A real interface has many local structures, and this is only one model. The disorder of so small a cell leaves a built-in field of about 0.6 V/nm in the film, in HSE06, which shifts its levels with depth. The Al₂O₃ has partly ordered, following the crystal, with its O in five planes, so it is no true glass, though its band edges are taken as the glass's.", "method": "Plane-wave PAW DFT in our DFT code, with waves that fade out about a cutoff of 510 eV and end at 561, the one k-point (¼, ¼, ¼) and 0.01 eV of Gaussian smearing. The meta-GGA r²SCAN and the screened hybrid HSE06 each relaxed all the atoms, at a fixed lattice. The learned potential PET-MAD, which knows no charge, relaxed 48 starts of the bare defect and 44 with the passivant, and proposed their forms. Rough neutral single points, and then the relaxed states' orbitals, suggested which charges could be stable with the Fermi level between about -0.3 and 5.1 eV on HSE06's scale below. No charge past ±4 was tried, nor past ±2 in a cell that differs from the clean one only by an O atom or an added H. r²SCAN relaxed the likeliest forms, and any that were built by rule, with the charge +2, +1, 0 or −1 when bare and +3, +2, +1, 0 or −1 with the passivant. In each charge that the bare defect or the passivated one held, it also relaxed any new form among the lowest two that another learned potential found from those forms and 32 or more distortions. For the bare and the passivated defect that search had two rounds, whose starts and forms are counted together, repeats included. The second had more and other distortions, and handed up to twice as many forms to r²SCAN. HSE06 relaxed the lowest of them, and further starts. Each charge's lowest state was then solved again with a free spin and a search for lower electronic states. A charge counts only if it stays at the defect, and its periodic images are removed by this study's own solution of Komsa and Pasquarello's model for layered dielectrics. The single points are only of the charges that HSE06 holds. So small a cell can't show a shallow level. A layer's band edges are calculated apart, in the same functional on a k-mesh, and lined up by the potential at its inner atoms. They are the bulk material's, and lack a thin layer's confinement, though a monolayer's are those of the lone sheet. A crystal's have r²SCAN's shift from spin–orbit coupling, which nothing else has, and a glass's lie in the tails of its bands. No energy has vibrations or temperature.", "known_errors": "Against 10 measured activation energies of H₂'s reaction with dangling bonds and of the H's loss, with zero-point terms, HSE06 was 0.35 eV off on average (16% of their size). That missed our marks, but beat predicting no change between like cases. The others' mean misses were: HISS 0.36 eV (17%), r²SCAN 0.39 eV (18%). At the Si and Ge of a channel, its barriers counted from H₂ in the gas were on average 0.33 eV too low (21%), and its energies to free an H atom 0.48 eV too high (18%). Some of the measured barriers count from H₂ dissolved in the oxide, which could move that first error by 0.1 eV (6%) either way. Those are all in Si, SiGe, SiC or SiO₂, and no other material's, passivant's or step's energy was checked. r²SCAN's anharmonic X–H stretches were on average 2.6% from 12 measured ones, some of them on free surfaces. That failed our check, as it did no better between like cases than predicting no change. Against 10 measured levels of dangling bonds at Si and SiC under SiO₂, HSE06 was 0.58 eV off on average (28% of the gap). That failed our check, as it did no better between like cases than predicting no change. On Si its +1/0 levels were on average 0.31 eV too low (28%), and its 0/−1 levels 0.13 eV too high (12%). On SiC those of a C adatom over a second-layer C, which may not be the measured centre, were 2.01 eV too high (62%). On the hollow site, which was tried afterwards, its +1/0 level was 0.43 eV too low (13%), and its 0/−1 level 0.92 eV too high (28%). Against 46 measured levels of main-group defects in bulk crystals, placed in the middle of such stacks' channels, HSE06 gave a value for 43, and was 0.13 eV off on average (7% of the gap). That missed our marks, but beat predicting no change between like cases. Against 24 measured levels of transition metals placed likewise, HSE06 was 0.18 eV off on average (13% of the gap). That passed our check. Against 9 measured levels in insulators, which are less surely assigned, HSE06 gave a value for 7, and was 0.54 eV off on average (8% of the insulator's calculated gap), mostly too low. That missed our marks, but beat predicting no change between like cases. Against 36 measured valence offsets at insulators, HSE06 was 0.73 eV off on average (36% of their size), mostly too low. That missed our marks, but beat predicting no change between like cases. HSE06's isotropic hyperfine couplings were a median of 22% from 9 measured ones. That missed our marks, but beat predicting no change between like cases. This stack's HSE06 barrier for holes from Al₀.₂₅Ga₀.₇₅N into amorphous Al₂O₃, at its (0001) face, is 0.77 eV (77%) under the median of 2 laboratories' measurements. This stack's HSE06 barrier for electrons from Al₀.₂₅Ga₀.₇₅N into amorphous Al₂O₃, at its (0001) face, is 0.64 eV (30%) under one laboratory's measurement. A 4×4 k-mesh moved r²SCAN's formation energies of seven defects by up to 0.03 eV (about 1%) in a stack on Si that is 12 Å wide, and a Si vacancy's by 0.18 eV (about 5%) in one of 11 Å. The search for forms had one round unless the method says two, and it can miss a lower one, above all in a glass. After one round, a harder search put some charge over 0.1 eV lower in r²SCAN in 18 of 70 random defects, by 0.55 eV on average (19% of those formation energies) and up to 1.3. After two, a third round did so in 8 of 50 others, by 0.47 eV on average (23% of those formation energies) and up to 1.0. A state with fewer than two unpaired electrons had our DFT code's light search for lower electronic states, and its standard one lowered none of 180 such states. In 139 defects, VASP's r²SCAN levels on the same structures differed by 0.02 eV on average (0.8% of the first layer's HSE06 gap). In 73 cases drawn at random, a wider search from another seed found a passivated form over 0.1 eV lower in r²SCAN for 21, by up to 3.44 eV (74% of its binding energy). In 69 cases, VASP's r²SCAN binding energy on the same structures differed by 0.03 eV on average (0.5%).", "notes": ["In HSE06's charge +3 the passivant has left the vacancy's neighbours, and bonds only to O267. The stack's own O267 lies within 1.2 Å of the vacant site, so that charge's energies and levels aren't those of an open vacancy.", "In HSE06's charge +2 the passivant has left the vacancy's neighbours, and bonds only to O267. The vacancy has itself moved or spread, so that charge's energies and levels include a rearrangement, which the bare defect's may lack. ", "The lone interstitial: In HSE06's charge +1 it brings the new bonds Al173–O243 and O263–H286. In HSE06's charge −1 it brings the new bonds Al173–O243, Al192–O263 and Al252–H286.", "Bare: No vacancy was annealed. An ionic glass can close up around an ionised one, so charge +2 may reach lower forms, which would raise its levels. In two bulk cells of amorphous IGZO, anneals gained 0.5 to 0.9 eV, though much of that may have been the glass's own ageing.", "Bare: The defect may have further levels in its own layer's wider gap, since a charge whose orbital lies in the bands of Al₀.₂₅Ga₀.₇₅N can't be kept on it here.", "With the passivant: In r²SCAN charge +3 lies 1.56 eV lower, by its relaxation alone, once the defect has moved to a site nearby, which isn't counted here.", "With the passivant: In HSE06 these atoms have left their sites in the clean stack, by up to 2.2 Å: in charge +3, O267; in charge +2, O185 and O267. The energies and levels of such a charge include that rearrangement.", "With the passivant: The defect may have further levels in its own layer's wider gap, since a charge whose orbital lies in the bands of Al₀.₂₅Ga₀.₇₅N can't be kept on it here.", "With the passivant: At a level outside the gap of Al₀.₂₅Ga₀.₇₅N, one of the two charges would in time give its carrier to those bands. It stays at the defect here, since this thin cell's gap is wider or its own atoms hold it."], "conventions": "Edges, levels and orbitals count from each functional's own valence edge of Al₀.₂₅Ga₀.₇₅N, where that layer comes nearest to the bare defect, though a lone interstitial inside that layer counts from the edge at its own place. A built-in field makes that edge vary with depth, which moves any energy that changes the charge. A binding energy is what it takes to remove the passivant, and a reaction energy is negative where passivation gives energy off. An energy at an edge or at mid-gap has the Fermi level there in Al₀.₂₅Ga₀.₇₅N, and each defect in its lowest held charge. Atoms keep their numbers in the clean stack, added ones follow those, and z runs across the layers. Each near atom is at its periodic image nearest the defect, so a bond may cross the cell's edge. An IAO charge is an atom's charge in our DFT code's intrinsic atomic orbitals.", "band_edges_eV": {"HSE06": {"Al₀.₂₅Ga₀.₇₅N": {"valence": 0.0, "conduction": 3.71}, "amorphous Al₂O₃": {"valence": -0.31, "conduction": 5.13}}, "HISS": {"Al₀.₂₅Ga₀.₇₅N": {"valence": 0.0, "conduction": 4.6}, "amorphous Al₂O₃": {"valence": -0.53, "conduction": 5.98}}, "TASK": {"Al₀.₂₅Ga₀.₇₅N": {"valence": 0.0, "conduction": 3.67}, "amorphous Al₂O₃": {"conduction": 5.96}}, "r²SCAN": {"Al₀.₂₅Ga₀.₇₅N": {"valence": 0.0, "conduction": 2.89}, "amorphous Al₂O₃": {"valence": -0.05, "conduction": 4.32}}, "G₀W₀ from HSE06, in the bulk crystal, on HSE06's scale, with no like correction to the defect's levels": {"known_error": "G₀W₀'s edges aren't shown to be better than the hybrids'. It has no vertex terms or vibrations, its gap of Si is 1.41 eV, or 26% over the 1.12 measured at room temperature, and a start from r²SCAN made seven crystals' gaps 6 to 15% narrower.", "Al₀.₂₅Ga₀.₇₅N": {"valence": -0.83, "conduction": 3.65}}}, "binding_energy_eV": {"against a free H atom": {"with both in charge +2": {"HSE06": 1.89, "HISS": 2.01, "r²SCAN": 1.98}, "with both in charge +1": {"HSE06": 3.48, "HISS": 3.57, "r²SCAN": 3.55}, "with both in charge 0": {"HSE06": 2.55, "HISS": 2.71, "r²SCAN": 2.66}, "at the valence edge": {"HSE06": 3.86, "HISS": 4.32, "r²SCAN": 3.27}, "at mid-gap": {"HSE06": 2.73, "HISS": 2.73, "r²SCAN": 3.08}, "at the conduction edge": {"HSE06": 2.55, "HISS": 2.99, "r²SCAN": 2.66}}, "against interstitial H, as found at one place 4.8 Å into the amorphous Al₂O₃": {"at the valence edge, where HSE06 gives that the charge +1": {"HSE06": -1.12, "r²SCAN": -1.1}, "at the conduction edge, where HSE06 gives that the charge −1": {"r²SCAN": 0.67}}}, "effect on the gap of Al₀.₂₅Ga₀.₇₅N": {"bare, it has a deep level in the gap; with the passivant, it has a deep level in the gap, but in charge +3 the passivant has left the vacancy": ["HSE06", "HISS", "TASK", "r²SCAN"]}, "lowest_held_charges_as_the_Fermi_level_rises_through_that_gap": {"bare": {"HSE06": ["+2", "0"], "HISS": ["+2", "+1", "0"], "TASK": ["+2", "+1", "0"], "r²SCAN": ["+2", "+1", "0"]}, "passivated": {"HSE06": ["+3", "+1", "0"], "HISS": ["+3", "+1", "0", "−1"], "TASK": ["+3", "+1", "0", "−1"], "r²SCAN": ["+3", "+1", "0"]}}, "charge_transition_levels_eV": {"bare": {"+2/+1, which are never the lowest together in HSE06": {"HSE06": 2.61, "HISS": 3.14, "TASK": 2.04, "r²SCAN": 1.92}, "+2/0": {"HSE06": 2.61, "HISS": 3.19, "TASK": 2.07, "r²SCAN": 1.96}, "+1/0, which are never the lowest together in HSE06": {"HSE06": 2.6, "HISS": 3.25, "TASK": 2.09, "r²SCAN": 2.0}}, "passivated": {"+3/+2, which are never the lowest together in HSE06": {"HSE06": 1.97, "HISS": 2.31, "TASK": 1.58, "r²SCAN": 1.29}, "+3/+1": {"HSE06": 1.49, "HISS": 1.95, "TASK": 0.75, "r²SCAN": 0.82}, "+2/+1, which are never the lowest together in HSE06": {"HSE06": 1.02, "HISS": 1.58, "TASK": -0.08, "r²SCAN": 0.35}, "+1/0": {"HSE06": 3.54, "HISS": 4.11, "TASK": 3.12, "r²SCAN": 2.89}, "0/−1": {"HSE06": 3.75, "HISS": 4.32, "TASK": 3.51, "r²SCAN": 3.16}}}, "agreement_of_the_functionals": {"spread_of_the_binding_energy_at_mid-gap": "0.35 eV, or 13% of HSE06's binding energy", "all_give_the_reaction_with_the_elements_one_sign": true}, "bare_at_mid-gap_in_HSE06": [{"charge": "+2", "net_spin_moment_mu_B": 0, "atoms": [{"atom": "Al211", "bonds_angstrom": {"O165": 1.728, "O267": 1.733, "O161": 1.733, "O232": 1.806}, "bond_angles_degrees": [88.9, 93.8, 102.1, 118.6, 120.5, 134.3], "iao_charge": 1.32, "iao_charge_in_the_clean_stack": 1.29}, {"atom": "Al189", "bonds_angstrom": {"O267": 1.758, "O261": 1.763, "O233": 1.831, "O234": 1.857, "O246": 1.876}, "iao_charge": 1.29, "iao_charge_in_the_clean_stack": 1.25}, {"atom": "Ga149", "bonds_angstrom": {"N134": 1.873, "N131": 1.877, "N133": 1.882}, "bond_angles_degrees": [117.3, 118.6, 121.4], "iao_charge": 0.93, "iao_charge_in_the_clean_stack": 0.94}, {"atom": "Al262", "bonds_angstrom": {"O185": 1.751, "O170": 1.753, "O233": 1.758, "O237": 1.779}, "bond_angles_degrees": [89.8, 95.2, 109.0, 109.2, 113.9, 132.3], "iao_charge": 1.34, "iao_charge_in_the_clean_stack": 1.29}, {"atom": "O267", "bonds_angstrom": {"Al211": 1.733, "Al189": 1.758}, "bond_angles_degrees": [119.5], "iao_charge": -0.9, "iao_charge_in_the_clean_stack": -0.86}], "distances_across_the_defect_angstrom": {"Al211–Al189": 3.02, "Al211–Ga149": 3.99, "Al189–Ga149": 4.62}, "broken_bonds_angstrom": {"Al262–O267": 2.74}, "largest_move_of_a_host_atom_angstrom": {"within 5 Å": 0.61, "beyond": 0.2}, "localised_orbitals": [{"eV": 3.69, "spin": "both", "filling": 0.0, "share_on_the_near_atoms": 0.48, "largest_shares": {"Ga149": 0.2, "N131": 0.06, "N134": 0.05, "N133": 0.05}}]}], "passivated_in_HSE06": [{"charge": "+3", "net_spin_moment_mu_B": 0, "atoms": [{"atom": "H286", "bonds_angstrom": {"O267": 0.973}}, {"atom": "Al196", "bonds_angstrom": {"O181": 1.755, "O152": 1.82, "O153": 1.83, "O163": 1.841}, "bond_angles_degrees": [98.1, 103.1, 106.2, 113.1, 114.0, 120.3], "iao_charge": 1.36, "iao_charge_in_the_clean_stack": 1.34}, {"atom": "O234", "bonds_angstrom": {"Al276": 1.748, "Al189": 1.823, "Al209": 1.871}, "bond_angles_degrees": [92.1, 118.0, 149.7], "iao_charge": -0.91, "iao_charge_in_the_clean_stack": -0.89}, {"atom": "Al262", "bonds_angstrom": {"O237": 1.744, "O185": 1.744, "O170": 1.748, "O233": 1.753}, "bond_angles_degrees": [93.0, 98.5, 104.0, 106.1, 114.2, 139.6], "iao_charge": 1.33, "iao_charge_in_the_clean_stack": 1.29}, {"atom": "O267", "bonds_angstrom": {"H286": 0.973, "Al211": 1.775, "Al189": 1.819}, "bond_angles_degrees": [106.8, 107.3, 128.9], "iao_charge": -0.75, "iao_charge_in_the_clean_stack": -0.86}, {"atom": "Al275", "bonds_angstrom": {"O151": 1.775, "O176": 1.865, "O154": 1.916, "O165": 1.957, "O197": 2.018}, "iao_charge": 1.31, "iao_charge_in_the_clean_stack": 1.29}], "new_bonds_angstrom": {"O267–H286": 0.97}, "broken_bonds_angstrom": {"Al196–O234": 2.85, "Al262–O267": 3.88, "O267–Al275": 3.33}, "largest_move_of_a_host_atom_angstrom": {"within 5 Å": 1.8, "beyond": 0.21}, "included_correction_for_periodic_images_eV": 0.96}, {"charge": "+2", "net_spin_moment_mu_B": 1, "atoms": [{"atom": "H286", "bonds_angstrom": {"O267": 0.993}, "iao_charge": 0.33}, {"atom": "Ga149", "bonds_angstrom": {"N134": 1.953, "N133": 1.958, "N131": 1.968}, "bond_angles_degrees": [108.8, 112.0, 114.6], "iao_charge": 0.58, "iao_charge_in_the_clean_stack": 0.94}, {"atom": "O185", "bonds_angstrom": {"Al204": 1.788, "Al262": 1.794, "Al189": 1.933}, "bond_angles_degrees": [92.0, 124.6, 136.8], "iao_charge": -0.89, "iao_charge_in_the_clean_stack": -0.91}, {"atom": "Al255", "bonds_angstrom": {"O246": 1.714, "O177": 1.731, "O175": 1.773, "O232": 1.82}, "bond_angles_degrees": [101.3, 102.2, 104.0, 106.6, 112.9, 127.0], "iao_charge": 1.37, "iao_charge_in_the_clean_stack": 1.32}, {"atom": "Al196", "bonds_angstrom": {"O181": 1.759, "O152": 1.814, "O153": 1.821, "O163": 1.834}, "bond_angles_degrees": [97.8, 104.2, 107.7, 113.3, 113.7, 118.3], "iao_charge": 1.35, "iao_charge_in_the_clean_stack": 1.34}, {"atom": "O234", "bonds_angstrom": {"Al276": 1.751, "Al209": 1.861, "Al189": 1.87}, "bond_angles_degrees": [91.7, 119.8, 144.9], "iao_charge": -0.91, "iao_charge_in_the_clean_stack": -0.89}, {"atom": "Al200", "bonds_angstrom": {"O157": 1.798, "O161": 1.83, "O278": 1.846, "O162": 1.882, "O177": 1.935}, "iao_charge": 1.32, "iao_charge_in_the_clean_stack": 1.29}, {"atom": "O232", "bonds_angstrom": {"Al211": 1.77, "Al255": 1.82, "Al204": 1.83}, "bond_angles_degrees": [104.0, 115.0, 116.2], "iao_charge": -0.89, "iao_charge_in_the_clean_stack": -0.87}], "new_bonds_angstrom": {"O185–Al189": 1.93, "Al214–O238": 2.17, "O217–Al262": 1.85, "O267–H286": 0.99}, "broken_bonds_angstrom": {"O185–Al255": 3.22, "Al196–O234": 2.84, "Al200–O232": 2.56, "Al203–O237": 2.4, "O238–Al279": 2.31, "O256–Al271": 3.13, "Al262–O267": 4.14, "O267–Al275": 3.81}, "largest_move_of_a_host_atom_angstrom": {"within 5 Å": 2.19, "beyond": 0.86}, "hirshfeld_spins": {"H286": 0.1, "O267": 0.09, "N133": 0.07}, "hyperfine_couplings_MHz": [{"atom": "Ga149", "isotope": "Ga-69", "isotropic": 1949.5, "principal_values": [1842.5, 1842.7, 2163.3]}, {"atom": "O267", "isotope": "O-17", "isotropic": -96.6, "principal_values": [-125.2, -82.3, -82.2]}, {"atom": "H286", "isotope": "H-1", "isotropic": -7.2, "principal_values": [-35.6, -33.4, 47.3]}, {"atom": "N133", "isotope": "N-14", "isotropic": 28.0, "principal_values": [24.1, 24.2, 35.6]}], "localised_orbitals": [{"eV": 1.46, "spin": "up", "filling": 1.0, "share_on_the_near_atoms": 0.78, "largest_shares": {"Ga149": 0.27, "H286": 0.23, "N133": 0.09, "N134": 0.07}}, {"eV": 3.46, "spin": "down", "filling": 0.0, "share_on_the_near_atoms": 0.62, "largest_shares": {"Ga149": 0.22, "H286": 0.17, "N133": 0.06, "N131": 0.05}}], "included_correction_for_periodic_images_eV": 0.43}, {"charge": "+1", "net_spin_moment_mu_B": 0, "atoms": [{"atom": "H286", "bonds_angstrom": {"Ga149": 1.636}, "iao_charge": -0.18}, {"atom": "O267", "bonds_angstrom": {"Al211": 1.8, "Al189": 1.802, "Al262": 2.236}, "bond_angles_degrees": [83.0, 104.9, 138.5], "iao_charge": -0.87, "iao_charge_in_the_clean_stack": -0.86}, {"atom": "Al275", "bonds_angstrom": {"O151": 1.848, "O165": 1.897, "O176": 1.912, "O154": 1.93, "O197": 2.025}, "iao_charge": 1.31, "iao_charge_in_the_clean_stack": 1.29}], "new_bonds_angstrom": {"Ga149–H286": 1.64}, "broken_bonds_angstrom": {"O267–Al275": 2.45}, "largest_move_of_a_host_atom_angstrom": {"within 5 Å": 0.33, "beyond": 0.09}, "included_correction_for_periodic_images_eV": 0.1, "near_atoms_angstrom": {"H286": [0.73, -0.01, -0.81], "Al189": [0.66, 1.64], "Al211": [1.79], "O267": [0.79, 1.39, 1.4], "O161": [-1.87, 1.2, -0.7], "O246": [-1.14, -0.28, 2.2], "Ga149": [1.0, -0.07, -2.42], "O261": [0.35, -2.12, 1.58], "O234": [2.4, -0.66, 1.17], "O160": [-1.25, -2.66, -0.72], "O165": [0.53, 2.92, -0.69], "N131": [-0.76, -0.54, -3.08], "Al199": [-3.23, 0.27], "O232": [-1.67, 2.54, 1.32], "Ga146": [-2.05, 0.78, -2.51], "Al255": [-2.12, 1.16, 2.56], "O154": [3.1, 1.82, -0.42], "O233": [1.13, -0.36, 3.42], "Al275": [2.06, 3.22], "Al262": [0.99, 1.4, 3.63], "O176": [0.88, 4.09, 1.62], "O197": [3.6, 3.61, 1.64], "O151": [2.68, 4.71, -0.51]}}, {"charge": "0", "net_spin_moment_mu_B": 1, "atoms": [{"atom": "H286", "bonds_angstrom": {"Al211": 1.684, "Al189": 1.71}, "bond_angles_degrees": [99.7], "iao_charge": -0.21}, {"atom": "Ga149", "bonds_angstrom": {"N134": 1.988, "N131": 1.99, "N133": 2.011}, "bond_angles_degrees": [106.2, 108.3, 110.2], "iao_charge": 0.57, "iao_charge_in_the_clean_stack": 0.94}], "new_bonds_angstrom": {"Al189–H286": 1.71, "Al211–H286": 1.68}, "largest_move_of_a_host_atom_angstrom": {"within 5 Å": 0.28, "beyond": 0.08}, "hirshfeld_spins": {"Ga149": 0.45, "N133": 0.08}, "hyperfine_couplings_MHz": [{"atom": "Ga149", "isotope": "Ga-69", "isotropic": 3230.0, "principal_values": [3132.1, 3133.7, 3424.2]}, {"atom": "H286", "isotope": "H-1", "isotropic": 33.8, "principal_values": [25.6, 26.1, 49.7]}, {"atom": "N133", "isotope": "N-14", "isotropic": 39.6, "principal_values": [35.9, 36.0, 47.0]}, {"atom": "N134", "isotope": "N-14", "isotropic": 33.0, "principal_values": [29.6, 29.8, 39.7]}], "localised_orbitals": [{"eV": 2.59, "spin": "up", "filling": 1.0, "share_on_the_near_atoms": 0.65, "largest_shares": {"Ga149": 0.41, "H286": 0.11, "N133": 0.09, "N134": 0.08}}], "included_correction_for_periodic_images_eV": 0.0}, {"charge": "−1", "net_spin_moment_mu_B": 0, "atoms": [{"atom": "H286", "bonds_angstrom": {"Al211": 1.639, "Al189": 1.647}, "bond_angles_degrees": [104.3], "iao_charge": -0.21}], "new_bonds_angstrom": {"Al189–H286": 1.65, "Al211–H286": 1.64}, "largest_move_of_a_host_atom_angstrom": {"within 5 Å": 0.48, "beyond": 0.1}, "localised_orbitals": [{"eV": 3.04, "spin": "both", "filling": 1.0, "share_on_the_near_atoms": 0.66, "largest_shares": {"Ga149": 0.42, "H286": 0.08, "N134": 0.08, "N133": 0.07}}], "included_correction_for_periodic_images_eV": 0.07}], "hydrogen's_vibrations_in_r²SCAN": {"charge": "+1", "stretches_with_only_that_bond's_atoms_moving_per_cm": [{"bond": "Ga149–H286", "length_angstrom": 1.631, "with_H": {"harmonic": 1599, "anharmonic_fundamental": 1541}, "with_D": {"harmonic": 1139, "anharmonic_fundamental": 1109}}], "harmonic_modes_of_its_H_with_all_other_atoms_held_per_cm": [676, 726, 1606], "their_zero_point_energy_eV": {"H": 0.186, "D": 0.132}}, "higher_forms_with_the_passivant": {"charge +3": {"HSE06": [{"eV_higher": 0.17, "net_spin_moment_mu_B": 0, "new_bonds_angstrom": {"O161–H286": 0.97}, "broken_bonds_angstrom": {"O161–Al200": 2.82, "Al196–O234": 2.57, "Al203–O237": 2.45, "Al209–O233": 2.44, "Al262–O267": 2.73}}], "r²SCAN": [{"net_spin_moment_mu_B": 0, "new_bonds_angstrom": {"O161–H286": 0.97, "O212–Al228": 2.08}, "broken_bonds_angstrom": {"O161–Al200": 2.81, "Al196–O234": 2.55, "Al203–O237": 2.37, "Al209–O233": 2.37, "Al262–O267": 2.69}}, {"eV_higher": 0.28, "net_spin_moment_mu_B": 0, "new_bonds_angstrom": {"H159–Al199": 1.93, "O261–H286": 0.97}, "broken_bonds_angstrom": {"Al253–O261": 2.31, "Al262–O267": 2.73, "O267–Al275": 2.59}}, {"eV_higher": 0.61, "net_spin_moment_mu_B": 0, "new_bonds_angstrom": {"N131–H286": 1.03}, "broken_bonds_angstrom": {"Ga116–N131": 3.02, "Al262–O267": 2.78}}]}, "charge +2": {"HSE06": [{"eV_higher": 0.13, "net_spin_moment_mu_B": 1, "new_bonds_angstrom": {"O185–Al189": 1.92, "O217–Al262": 1.85, "O267–H286": 0.97}, "broken_bonds_angstrom": {"O185–Al255": 3.23, "Al196–O234": 2.83, "Al200–O232": 2.52, "Al203–O237": 2.37, "O256–Al271": 3.19, "Al262–O267": 4.18, "O267–Al275": 3.89}}], "r²SCAN": [{"net_spin_moment_mu_B": 1, "new_bonds_angstrom": {"O185–Al189": 1.93, "Al214–O238": 2.19, "O217–Al262": 1.85, "O267–H286": 0.97}, "broken_bonds_angstrom": {"O185–Al255": 3.24, "Al196–O234": 2.82, "Al200–O232": 2.53, "Al203–O237": 2.34, "O256–Al271": 3.11, "Al262–O267": 4.17, "O267–Al275": 3.89}}, {"eV_higher": 0.59, "net_spin_moment_mu_B": 1, "new_bonds_angstrom": {"O267–H286": 1.01}, "broken_bonds_angstrom": {"Al196–O234": 2.88, "Al203–O237": 2.4, "Al262–O267": 3.73, "O267–Al275": 3.29}}, {"eV_higher": 0.65, "net_spin_moment_mu_B": 1, "new_bonds_angstrom": {"O217–Al276": 1.95, "O234–H286": 0.99}, "broken_bonds_angstrom": {"Al196–O234": 2.65, "Al209–O234": 2.45, "O267–Al275": 2.65}}]}, "charge +1": {"r²SCAN": [{"eV_higher": 1.06, "net_spin_moment_mu_B": 0, "new_bonds_angstrom": {"Ga149–H286": 1.53, "O185–Al189": 1.98, "Al214–O238": 2.16, "O217–Al262": 1.86}, "broken_bonds_angstrom": {"O185–Al255": 3.22, "Al196–O234": 2.83, "O197–Al275": 2.56, "Al200–O232": 2.5, "Al203–O237": 2.35, "O238–Al279": 2.37, "O256–Al271": 3.14, "Al262–O267": 4.21, "O267–Al275": 3.94}}, {"eV_higher": 1.86, "net_spin_moment_mu_B": 0, "new_bonds_angstrom": {"O161–H286": 0.97}}, {"eV_higher": 2.37, "net_spin_moment_mu_B": 0, "new_bonds_angstrom": {"O267–H286": 0.99}, "broken_bonds_angstrom": {"Al196–O234": 2.52, "Al262–O267": 2.56, "O267–Al275": 2.62}}]}, "charge −1": {"HSE06": [{"eV_higher": 0.09, "net_spin_moment_mu_B": 0, "new_bonds_angstrom": {"Ga149–Al189": 2.74, "Al189–H286": 1.71, "Al203–O246": 1.99, "Al211–H286": 1.65, "O217–Al276": 2.01}, "broken_bonds_angstrom": {"Al189–O233": 2.95, "Al189–O246": 3.38, "Al203–O260": 2.34, "O237–Al262": 2.36}}], "r²SCAN": [{"eV_higher": 0.12, "net_spin_moment_mu_B": 0, "new_bonds_angstrom": {"Ga149–Al189": 2.72, "Al189–H286": 1.7, "Al203–O246": 2.03, "Al211–H286": 1.65, "O217–Al276": 2.01}, "broken_bonds_angstrom": {"Al189–O233": 2.96, "Al189–O246": 3.36, "O237–Al262": 2.34}}, {"net_spin_moment_mu_B": 0, "new_bonds_angstrom": {"Ga149–H286": 1.58, "Al203–O246": 1.86, "O217–Al262": 2.25, "O267–Al276": 1.98}, "broken_bonds_angstrom": {"Al189–O246": 2.8, "Al189–O267": 2.46, "Al203–O260": 2.89, "Al211–O267": 3.05}}, {"eV_higher": 0.22, "net_spin_moment_mu_B": 0, "new_bonds_angstrom": {"Ga149–H286": 1.56, "O267–Al276": 1.92}, "broken_bonds_angstrom": {"Al189–O267": 2.8, "Al211–O267": 3.12}}, {"eV_higher": 0.75, "net_spin_moment_mu_B": 0, "new_bonds_angstrom": {"Ga146–H286": 1.57, "Ga149–Al211": 2.46, "O161–Al189": 1.74, "O161–Al255": 1.97, "O217–Al262": 2.26, "O267–Al276": 2.06}, "broken_bonds_angstrom": {"Ga146–O161": 3.58, "O161–Al200": 3.48, "O175–Al255": 2.37, "Al189–O267": 2.88, "Al211–O232": 3.32}}]}}, "run_times": ["r²SCAN relaxation in our DFT code, 43 runs (284 to 286 atoms): 55 to 1,652 s each on 16 vCPUs (AMD EPYC, Intel Xeon, Intel Xeon 6975P-C).", "search of the defect's forms with the learned potential PET-MAD, 6 runs (284 to 286 atoms): 199 to 415 s each on 16 vCPUs (AMD EPYC, Intel Xeon).", "r²SCAN single point with a search for lower states in our DFT code, 6 runs (284 to 286 atoms): 111 to 381 s each on 16 vCPUs (AMD EPYC, Intel Xeon).", "r²SCAN rough single points on the proposed forms in our DFT code, 11 runs (284 to 286 atoms): 34 to 240 s each on 16 vCPUs (AMD EPYC, AMD EPYC 9755, Intel Xeon, Intel Xeon 6975P-C).", "relaxations with a learned potential, and not DFT, 23 runs (284 to 286 atoms): 9 to 28 s each on one shared H100.", "HSE06 relaxation in our DFT code, 4 runs (285 to 286 atoms): 322 to 441 s each on 16 vCPUs (AMD EPYC, Intel Xeon).", "HSE06 single point with a search for lower states in our DFT code, 4 runs (284 to 285 atoms): 33 to 46 s each on one H200.", "HSE06 relaxation in our DFT code, 4 runs (284 atoms): 18 to 22 s each on one H200.", "HISS single point with a search for lower states in our DFT code, 4 runs (284 to 285 atoms): 49 to 111 s each on one H200.", "TASK single point with a search for lower states in our DFT code, 4 runs (284 to 285 atoms): 141 to 551 s each on 16 vCPUs (AMD EPYC, Intel Xeon).", "r²SCAN relaxation in our DFT code, 48 runs (285 to 286 atoms): 11 to 37 s each on one H100.", "r²SCAN single point with a search for lower states in our DFT code, 8 runs (285 to 286 atoms): 12 to 21 s each on one H100.", "HSE06 relaxation in our DFT code, 8 runs (285 atoms): 17 to 37 s each on one H100.", "HSE06 single point with a search for lower states in our DFT code, 5 runs (285 atoms): 36 to 60 s each on one H100.", "HISS single point with a search for lower states in our DFT code, 5 runs (285 atoms): 52 to 78 s each on one H100.", "TASK single point with a search for lower states in our DFT code, 5 runs (285 atoms): 12 to 16 s each on one H100.", "r²SCAN displacements of hydrogen in our DFT code (285 atoms): 637 s on 16 vCPUs (Intel Xeon 6975P-C).", "HSE06 relaxation in our DFT code (286 atoms): 779 s on 32 vCPUs (Intel Xeon).", "HSE06 single point with a search for lower states in our DFT code, 3 runs (286 atoms): 722 to 866 s each on 32 vCPUs (AMD EPYC, Intel Xeon)."]}